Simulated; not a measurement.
{"series": "addition to dangling bonds, as the reaction changes (crystal: Si; face: (001)-2×1; cover of the other sites: Cl; at the two atoms of one dimer (bare Ge and bare Ge))", "what_changes": "the reaction", "about": "These values are gathered from the members' own records, and the series may have further members that aren't given here. A pair of members is compared in the methods that have both. The methods disagree on it if two put it in opposite orders, each by more than any stated margin, and it's otherwise too close to tell if one is within that margin. Signs are counted likewise. A percentage is null where the mean size is within the margin. Agreement between methods doesn't show that they're right.", "quantities": [{"quantity": "the barrier from the lowest earlier minimum on the surface to the saddle, in eV", "methods_and_checks": [{"for": ["C₂H₂(g) → C₂H₂*", "C₂H₄(g) → C₂H₄*", "GeH₂(g) → GeH₂*", "SiCl₂(g) → SiCl₂*", "SiH₂(g) → SiH₂*"], "about": "Plane-wave PAW DFT on slabs in the DFT code, with no zero-point terms. A learned potential proposed the structures, r²SCAN+rVV10 converged them, and any other method is a single point on those. This sort of step missed our check against measurements. Against the measured activation energy of acetylene's sticking on Si(001), with zero-point terms added and the lowest of our mechanisms, r²SCAN+rVV10 was 0.50 eV too low (311% of its size). On the same structures the error was 0.48 eV (302%) in HSE06-D3(BJ), 0.41 eV (255%) in rev-vdW-DF2, 0.01 eV (6%) in RPBE. An apparent activation energy of sticking is only a rough measure of the saddle's energy from the gas. RPBE has no dispersion term, so can put a state that dispersion binds, as it does a large adsorbed molecule, far too high. The methods' agreement is therefore also counted without it. A value “on a cluster” is a hybrid's on the slab, corrected to the named method on a cluster that is cut from it, and so isn't independent of that hybrid's."}, {"for": ["GeCl₂(g) → GeCl₂*", "SiHCl(g) → SiHCl*"], "about": "Plane-wave PAW DFT on slabs in the DFT code, with no zero-point terms. A learned potential proposed the structures, r²SCAN+rVV10 converged them, and any other method is a single point on those. This sort of step missed our check against measurements. Against the measured activation energy of acetylene's sticking on Si(001), with zero-point terms added and the lowest of our mechanisms, r²SCAN+rVV10 was 0.50 eV too low (311% of its size). On the same structures the error was 0.48 eV (302%) in HSE06-D3(BJ), 0.41 eV (255%) in rev-vdW-DF2, 0.01 eV (6%) in RPBE. An apparent activation energy of sticking is only a rough measure of the saddle's energy from the gas. RPBE has no dispersion term, so can put a state that dispersion binds, as it does a large adsorbed molecule, far too high. The methods' agreement is therefore also counted without it."}], "members": [{"member": "C₂H₂(g) → C₂H₂*", "r²SCAN+rVV10": 0.21, "CCSD(T) on a cluster": 0.37, "HSE06-D3(BJ)": 0.27, "rev-vdW-DF2": 0.23, "RPBE": 0.15, "ωB97M-V": 0.45}, {"member": "C₂H₄(g) → C₂H₄*", "r²SCAN+rVV10": 0.27, "CCSD(T) on a cluster": 0.4, "HSE06-D3(BJ)": 0.31, "rev-vdW-DF2": 0.29, "RPBE": 0.2, "ωB97M-V": 0.52}, {"member": "GeCl₂(g) → GeCl₂*", "note": "A path with no barrier was found."}, {"member": "GeH₂(g) → GeH₂*", "note": "A path with no barrier was found."}, {"member": "SiCl₂(g) → SiCl₂*", "note": "A path with no barrier was found."}, {"member": "SiHCl(g) → SiHCl*", "note": "A path with no barrier was found."}, {"member": "SiH₂(g) → SiH₂*", "note": "A path with no barrier was found."}], "agreement": {"margin": 0.03, "all methods but CCSD(T) on a cluster and RPBE": {"on_each_member's_sign": {"agree": 2, "disagree": 0}, "on_each_pair's_order": {"agree": 1, "disagree": 0}}, "all methods": {"on_each_member's_sign": {"agree": 2, "disagree": 0}, "on_each_pair's_order": {"agree": 0, "disagree": 0, "too_close_to_tell": 1}}, "HSE06-D3(BJ) against r²SCAN+rVV10": {"on_each_member's_sign": {"agree": 2, "disagree": 0}, "on_each_pair's_order": {"agree": 1, "disagree": 0}, "mean_difference": 0.05, "mean_absolute_difference_as_percent_of_the_mean_size": 20.8, "mean_absolute_difference_in_changes_between_members_as_percent_of_their_mean_size": 33.3}, "rev-vdW-DF2 against r²SCAN+rVV10": {"on_each_member's_sign": {"agree": 2, "disagree": 0}, "on_each_pair's_order": {"agree": 1, "disagree": 0}, "mean_difference": 0.02, "mean_absolute_difference_as_percent_of_the_mean_size": 8.3, "mean_absolute_difference_in_changes_between_members_as_percent_of_their_mean_size": 0.0}, "ωB97M-V against r²SCAN+rVV10": {"on_each_member's_sign": {"agree": 2, "disagree": 0}, "on_each_pair's_order": {"agree": 1, "disagree": 0}, "mean_difference": 0.245, "mean_absolute_difference_as_percent_of_the_mean_size": 102.1, "mean_absolute_difference_in_changes_between_members_as_percent_of_their_mean_size": 16.7}, "CCSD(T) on a cluster against r²SCAN+rVV10": {"on_each_member's_sign": {"agree": 2, "disagree": 0}, "on_each_pair's_order": {"agree": 0, "disagree": 0, "too_close_to_tell": 1}, "mean_difference": 0.145, "mean_absolute_difference_as_percent_of_the_mean_size": 60.4, "mean_absolute_difference_in_changes_between_members_as_percent_of_their_mean_size": 50.0}, "RPBE against r²SCAN+rVV10": {"on_each_member's_sign": {"agree": 2, "disagree": 0}, "on_each_pair's_order": {"agree": 1, "disagree": 0}, "mean_difference": -0.065, "mean_absolute_difference_as_percent_of_the_mean_size": 27.1, "mean_absolute_difference_in_changes_between_members_as_percent_of_their_mean_size": 16.7}}}, {"quantity": "the largest rise on the whole way from the reactants to the products, any desorption included, in eV", "methods_and_checks": [{"for": ["C₂H₂(g) → C₂H₂*", "C₂H₄(g) → C₂H₄*", "GeH₂(g) → GeH₂*", "SiCl₂(g) → SiCl₂*", "SiH₂(g) → SiH₂*"], "about": "Plane-wave PAW DFT on slabs in the DFT code, with no zero-point terms. A learned potential proposed the structures, r²SCAN+rVV10 converged them, and any other method is a single point on those. This sort of step missed our check against measurements. Against the measured activation energy of acetylene's sticking on Si(001), with zero-point terms added and the lowest of our mechanisms, r²SCAN+rVV10 was 0.50 eV too low (311% of its size). On the same structures the error was 0.48 eV (302%) in HSE06-D3(BJ), 0.41 eV (255%) in rev-vdW-DF2, 0.01 eV (6%) in RPBE. An apparent activation energy of sticking is only a rough measure of the saddle's energy from the gas. RPBE has no dispersion term, so can put a state that dispersion binds, as it does a large adsorbed molecule, far too high. The methods' agreement is therefore also counted without it. A value “on a cluster” is a hybrid's on the slab, corrected to the named method on a cluster that is cut from it, and so isn't independent of that hybrid's."}, {"for": ["GeCl₂(g) → GeCl₂*", "SiHCl(g) → SiHCl*"], "about": "Plane-wave PAW DFT on slabs in the DFT code, with no zero-point terms. A learned potential proposed the structures, r²SCAN+rVV10 converged them, and any other method is a single point on those. This sort of step missed our check against measurements. Against the measured activation energy of acetylene's sticking on Si(001), with zero-point terms added and the lowest of our mechanisms, r²SCAN+rVV10 was 0.50 eV too low (311% of its size). On the same structures the error was 0.48 eV (302%) in HSE06-D3(BJ), 0.41 eV (255%) in rev-vdW-DF2, 0.01 eV (6%) in RPBE. An apparent activation energy of sticking is only a rough measure of the saddle's energy from the gas. RPBE has no dispersion term, so can put a state that dispersion binds, as it does a large adsorbed molecule, far too high. The methods' agreement is therefore also counted without it."}], "members": [{"member": "C₂H₂(g) → C₂H₂*", "r²SCAN+rVV10": 0.21, "CCSD(T) on a cluster": 0.37, "HSE06-D3(BJ)": 0.27, "rev-vdW-DF2": 0.23, "RPBE": 0.15, "ωB97M-V": 0.45}, {"member": "C₂H₄(g) → C₂H₄*", "r²SCAN+rVV10": 0.27, "CCSD(T) on a cluster": 0.4, "HSE06-D3(BJ)": 0.31, "rev-vdW-DF2": 0.29, "RPBE": 0.2, "ωB97M-V": 0.52}, {"member": "GeCl₂(g) → GeCl₂*", "note": "A path with no barrier was found. The rise from the adsorbed complex is unknown."}, {"member": "GeH₂(g) → GeH₂*", "note": "No saddle was found.", "r²SCAN+rVV10": 0.0}, {"member": "SiCl₂(g) → SiCl₂*", "note": "A path with no barrier was found. The rise from the adsorbed complex is unknown."}, {"member": "SiHCl(g) → SiHCl*", "note": "No saddle was found.", "r²SCAN+rVV10": 0.0}, {"member": "SiH₂(g) → SiH₂*", "note": "No saddle was found. Its own record lists a doubt.", "r²SCAN+rVV10": 0.0}], "agreement": {"margin": 0.03, "all methods but CCSD(T) on a cluster and RPBE": {"on_each_member's_sign": {"agree": 2, "disagree": 0}, "on_each_pair's_order": {"agree": 1, "disagree": 0}}, "all methods": {"on_each_member's_sign": {"agree": 2, "disagree": 0}, "on_each_pair's_order": {"agree": 0, "disagree": 0, "too_close_to_tell": 1}}, "HSE06-D3(BJ) against r²SCAN+rVV10": {"on_each_member's_sign": {"agree": 2, "disagree": 0}, "on_each_pair's_order": {"agree": 1, "disagree": 0}, "mean_difference": 0.05, "mean_absolute_difference_as_percent_of_the_mean_size": 20.8, "mean_absolute_difference_in_changes_between_members_as_percent_of_their_mean_size": 33.3}, "rev-vdW-DF2 against r²SCAN+rVV10": {"on_each_member's_sign": {"agree": 2, "disagree": 0}, "on_each_pair's_order": {"agree": 1, "disagree": 0}, "mean_difference": 0.02, "mean_absolute_difference_as_percent_of_the_mean_size": 8.3, "mean_absolute_difference_in_changes_between_members_as_percent_of_their_mean_size": 0.0}, "ωB97M-V against r²SCAN+rVV10": {"on_each_member's_sign": {"agree": 2, "disagree": 0}, "on_each_pair's_order": {"agree": 1, "disagree": 0}, "mean_difference": 0.245, "mean_absolute_difference_as_percent_of_the_mean_size": 102.1, "mean_absolute_difference_in_changes_between_members_as_percent_of_their_mean_size": 16.7}, "CCSD(T) on a cluster against r²SCAN+rVV10": {"on_each_member's_sign": {"agree": 2, "disagree": 0}, "on_each_pair's_order": {"agree": 0, "disagree": 0, "too_close_to_tell": 1}, "mean_difference": 0.145, "mean_absolute_difference_as_percent_of_the_mean_size": 60.4, "mean_absolute_difference_in_changes_between_members_as_percent_of_their_mean_size": 50.0}, "RPBE against r²SCAN+rVV10": {"on_each_member's_sign": {"agree": 2, "disagree": 0}, "on_each_pair's_order": {"agree": 1, "disagree": 0}, "mean_difference": -0.065, "mean_absolute_difference_as_percent_of_the_mean_size": 27.1, "mean_absolute_difference_in_changes_between_members_as_percent_of_their_mean_size": 16.7}}}, {"quantity": "the saddle's energy from the gas, in eV", "methods_and_checks": [{"for": ["C₂H₂(g) → C₂H₂*", "C₂H₄(g) → C₂H₄*", "GeH₂(g) → GeH₂*", "SiCl₂(g) → SiCl₂*", "SiH₂(g) → SiH₂*"], "about": "Plane-wave PAW DFT on slabs in the DFT code, with no zero-point terms. A learned potential proposed the structures, r²SCAN+rVV10 converged them, and any other method is a single point on those. This sort of step missed our check against measurements. Against the measured activation energy of acetylene's sticking on Si(001), with zero-point terms added and the lowest of our mechanisms, r²SCAN+rVV10 was 0.50 eV too low (311% of its size). On the same structures the error was 0.48 eV (302%) in HSE06-D3(BJ), 0.41 eV (255%) in rev-vdW-DF2, 0.01 eV (6%) in RPBE. An apparent activation energy of sticking is only a rough measure of the saddle's energy from the gas. RPBE has no dispersion term, so can put a state that dispersion binds, as it does a large adsorbed molecule, far too high. The methods' agreement is therefore also counted without it. A value “on a cluster” is a hybrid's on the slab, corrected to the named method on a cluster that is cut from it, and so isn't independent of that hybrid's."}, {"for": ["GeCl₂(g) → GeCl₂*", "SiHCl(g) → SiHCl*"], "about": "Plane-wave PAW DFT on slabs in the DFT code, with no zero-point terms. A learned potential proposed the structures, r²SCAN+rVV10 converged them, and any other method is a single point on those. This sort of step missed our check against measurements. Against the measured activation energy of acetylene's sticking on Si(001), with zero-point terms added and the lowest of our mechanisms, r²SCAN+rVV10 was 0.50 eV too low (311% of its size). On the same structures the error was 0.48 eV (302%) in HSE06-D3(BJ), 0.41 eV (255%) in rev-vdW-DF2, 0.01 eV (6%) in RPBE. An apparent activation energy of sticking is only a rough measure of the saddle's energy from the gas. RPBE has no dispersion term, so can put a state that dispersion binds, as it does a large adsorbed molecule, far too high. The methods' agreement is therefore also counted without it."}], "members": [{"member": "C₂H₂(g) → C₂H₂*", "r²SCAN+rVV10": -0.55, "CCSD(T) on a cluster": -0.34, "HSE06-D3(BJ)": -0.53, "rev-vdW-DF2": -0.44, "RPBE": 0.06, "ωB97M-V": -0.36}, {"member": "C₂H₄(g) → C₂H₄*", "r²SCAN+rVV10": -0.73, "CCSD(T) on a cluster": -0.57, "HSE06-D3(BJ)": -0.71, "rev-vdW-DF2": -0.6, "RPBE": 0.0, "ωB97M-V": -0.53}, {"member": "GeCl₂(g) → GeCl₂*", "note": "A path with no barrier was found."}, {"member": "GeH₂(g) → GeH₂*", "note": "A path with no barrier was found."}, {"member": "SiCl₂(g) → SiCl₂*", "note": "A path with no barrier was found."}, {"member": "SiHCl(g) → SiHCl*", "note": "A path with no barrier was found."}, {"member": "SiH₂(g) → SiH₂*", "note": "A path with no barrier was found."}], "agreement": {"margin": 0.03, "all methods but CCSD(T) on a cluster and RPBE": {"on_each_member's_sign": {"agree": 2, "disagree": 0}, "on_each_pair's_order": {"agree": 1, "disagree": 0}}, "all methods": {"on_each_member's_sign": {"agree": 0, "disagree": 1, "too_close_to_tell": 1}, "on_each_pair's_order": {"agree": 1, "disagree": 0}}, "HSE06-D3(BJ) against r²SCAN+rVV10": {"on_each_member's_sign": {"agree": 2, "disagree": 0}, "on_each_pair's_order": {"agree": 1, "disagree": 0}, "mean_difference": 0.02, "mean_absolute_difference_as_percent_of_the_mean_size": 3.1, "mean_absolute_difference_in_changes_between_members_as_percent_of_their_mean_size": 0.0}, "rev-vdW-DF2 against r²SCAN+rVV10": {"on_each_member's_sign": {"agree": 2, "disagree": 0}, "on_each_pair's_order": {"agree": 1, "disagree": 0}, "mean_difference": 0.12, "mean_absolute_difference_as_percent_of_the_mean_size": 18.8, "mean_absolute_difference_in_changes_between_members_as_percent_of_their_mean_size": 11.1}, "ωB97M-V against r²SCAN+rVV10": {"on_each_member's_sign": {"agree": 2, "disagree": 0}, "on_each_pair's_order": {"agree": 1, "disagree": 0}, "mean_difference": 0.195, "mean_absolute_difference_as_percent_of_the_mean_size": 30.5, "mean_absolute_difference_in_changes_between_members_as_percent_of_their_mean_size": 5.6}, "CCSD(T) on a cluster against r²SCAN+rVV10": {"on_each_member's_sign": {"agree": 2, "disagree": 0}, "on_each_pair's_order": {"agree": 1, "disagree": 0}, "mean_difference": 0.185, "mean_absolute_difference_as_percent_of_the_mean_size": 28.9, "mean_absolute_difference_in_changes_between_members_as_percent_of_their_mean_size": 27.8}, "RPBE against r²SCAN+rVV10": {"on_each_member's_sign": {"agree": 0, "disagree": 1, "too_close_to_tell": 1}, "on_each_pair's_order": {"agree": 1, "disagree": 0}, "mean_difference": 0.67, "mean_absolute_difference_as_percent_of_the_mean_size": 104.7, "mean_absolute_difference_in_changes_between_members_as_percent_of_their_mean_size": 66.7}}}, {"quantity": "the adsorption energy, in eV", "methods_and_checks": [{"for": ["C₂H₂(g) → C₂H₂*", "C₂H₄(g) → C₂H₄*", "SiCl₂(g) → SiCl₂*"], "about": "Plane-wave PAW DFT on slabs in the DFT code, with no zero-point terms. A learned potential proposed the structures, r²SCAN+rVV10 converged them, and any other method is a single point on those. This sort of step missed our check against measurements. Against the measured activation energy of acetylene's sticking on Si(001), with zero-point terms added and the lowest of our mechanisms, r²SCAN+rVV10 was 0.50 eV too low (311% of its size). On the same structures the error was 0.48 eV (302%) in HSE06-D3(BJ), 0.41 eV (255%) in rev-vdW-DF2, 0.01 eV (6%) in RPBE. An apparent activation energy of sticking is only a rough measure of the saddle's energy from the gas. RPBE has no dispersion term, so can put a state that dispersion binds, as it does a large adsorbed molecule, far too high. The methods' agreement is therefore also counted without it. A value “on a cluster” is a hybrid's on the slab, corrected to the named method on a cluster that is cut from it, and so isn't independent of that hybrid's."}, {"for": ["GeCl₂(g) → GeCl₂*"], "about": "Plane-wave PAW DFT on slabs in the DFT code, with no zero-point terms. A learned potential proposed the structures, r²SCAN+rVV10 converged them, and any other method is a single point on those. This sort of step missed our check against measurements. Against the measured activation energy of acetylene's sticking on Si(001), with zero-point terms added and the lowest of our mechanisms, r²SCAN+rVV10 was 0.50 eV too low (311% of its size). On the same structures the error was 0.48 eV (302%) in HSE06-D3(BJ), 0.41 eV (255%) in rev-vdW-DF2, 0.01 eV (6%) in RPBE. An apparent activation energy of sticking is only a rough measure of the saddle's energy from the gas. RPBE has no dispersion term, so can put a state that dispersion binds, as it does a large adsorbed molecule, far too high. The methods' agreement is therefore also counted without it."}], "members": [{"member": "C₂H₂(g) → C₂H₂*", "r²SCAN+rVV10": -0.75, "CCSD(T) on a cluster": -0.71, "HSE06-D3(BJ)": -0.8, "rev-vdW-DF2": -0.68, "RPBE": -0.09, "ωB97M-V": -0.81}, {"member": "C₂H₄(g) → C₂H₄*", "r²SCAN+rVV10": -1.0, "CCSD(T) on a cluster": -0.97, "HSE06-D3(BJ)": -1.02, "rev-vdW-DF2": -0.89, "RPBE": -0.19, "ωB97M-V": -1.05}, {"member": "GeCl₂(g) → GeCl₂*", "note": "The gas was only found bound by one of the step's own new bonds."}, {"member": "SiCl₂(g) → SiCl₂*", "note": "The gas was only found bound by one of the step's own new bonds."}], "agreement": {"margin": 0.03, "all methods but CCSD(T) on a cluster and RPBE": {"on_each_member's_sign": {"agree": 2, "disagree": 0}, "on_each_pair's_order": {"agree": 1, "disagree": 0}}, "all methods": {"on_each_member's_sign": {"agree": 2, "disagree": 0}, "on_each_pair's_order": {"agree": 1, "disagree": 0}}, "HSE06-D3(BJ) against r²SCAN+rVV10": {"on_each_member's_sign": {"agree": 2, "disagree": 0}, "on_each_pair's_order": {"agree": 1, "disagree": 0}, "mean_difference": -0.035, "mean_absolute_difference_as_percent_of_the_mean_size": 4.0, "mean_absolute_difference_in_changes_between_members_as_percent_of_their_mean_size": 12.0}, "rev-vdW-DF2 against r²SCAN+rVV10": {"on_each_member's_sign": {"agree": 2, "disagree": 0}, "on_each_pair's_order": {"agree": 1, "disagree": 0}, "mean_difference": 0.09, "mean_absolute_difference_as_percent_of_the_mean_size": 10.3, "mean_absolute_difference_in_changes_between_members_as_percent_of_their_mean_size": 16.0}, "ωB97M-V against r²SCAN+rVV10": {"on_each_member's_sign": {"agree": 2, "disagree": 0}, "on_each_pair's_order": {"agree": 1, "disagree": 0}, "mean_difference": -0.055, "mean_absolute_difference_as_percent_of_the_mean_size": 6.3, "mean_absolute_difference_in_changes_between_members_as_percent_of_their_mean_size": 4.0}, "CCSD(T) on a cluster against r²SCAN+rVV10": {"on_each_member's_sign": {"agree": 2, "disagree": 0}, "on_each_pair's_order": {"agree": 1, "disagree": 0}, "mean_difference": 0.035, "mean_absolute_difference_as_percent_of_the_mean_size": 4.0, "mean_absolute_difference_in_changes_between_members_as_percent_of_their_mean_size": 4.0}, "RPBE against r²SCAN+rVV10": {"on_each_member's_sign": {"agree": 2, "disagree": 0}, "on_each_pair's_order": {"agree": 1, "disagree": 0}, "mean_difference": 0.735, "mean_absolute_difference_as_percent_of_the_mean_size": 84.0, "mean_absolute_difference_in_changes_between_members_as_percent_of_their_mean_size": 60.0}}}, {"quantity": "the reaction energy, in eV", "methods_and_checks": [{"for": ["C₂H₂(g) → C₂H₂*", "C₂H₄(g) → C₂H₄*", "GeH₂(g) → GeH₂*", "SiCl₂(g) → SiCl₂*", "SiH₂(g) → SiH₂*"], "about": "Plane-wave PAW DFT on slabs in the DFT code, with no zero-point terms. A learned potential proposed the structures, r²SCAN+rVV10 converged them, and any other method is a single point on those. This sort of step missed our check against measurements. Against the measured activation energy of acetylene's sticking on Si(001), with zero-point terms added and the lowest of our mechanisms, r²SCAN+rVV10 was 0.50 eV too low (311% of its size). On the same structures the error was 0.48 eV (302%) in HSE06-D3(BJ), 0.41 eV (255%) in rev-vdW-DF2, 0.01 eV (6%) in RPBE. An apparent activation energy of sticking is only a rough measure of the saddle's energy from the gas. RPBE has no dispersion term, so can put a state that dispersion binds, as it does a large adsorbed molecule, far too high. The methods' agreement is therefore also counted without it. A value “on a cluster” is a hybrid's on the slab, corrected to the named method on a cluster that is cut from it, and so isn't independent of that hybrid's."}, {"for": ["GeCl₂(g) → GeCl₂*", "SiHCl(g) → SiHCl*"], "about": "Plane-wave PAW DFT on slabs in the DFT code, with no zero-point terms. A learned potential proposed the structures, r²SCAN+rVV10 converged them, and any other method is a single point on those. This sort of step missed our check against measurements. Against the measured activation energy of acetylene's sticking on Si(001), with zero-point terms added and the lowest of our mechanisms, r²SCAN+rVV10 was 0.50 eV too low (311% of its size). On the same structures the error was 0.48 eV (302%) in HSE06-D3(BJ), 0.41 eV (255%) in rev-vdW-DF2, 0.01 eV (6%) in RPBE. An apparent activation energy of sticking is only a rough measure of the saddle's energy from the gas. RPBE has no dispersion term, so can put a state that dispersion binds, as it does a large adsorbed molecule, far too high. The methods' agreement is therefore also counted without it."}], "members": [{"member": "C₂H₂(g) → C₂H₂*", "r²SCAN+rVV10": -2.3, "CCSD(T) on a cluster": -2.22, "HSE06-D3(BJ)": -2.34, "rev-vdW-DF2": -1.93, "RPBE": -1.45, "ωB97M-V": -2.23}, {"member": "C₂H₄(g) → C₂H₄*", "r²SCAN+rVV10": -1.77, "CCSD(T) on a cluster": -1.75, "HSE06-D3(BJ)": -1.81, "rev-vdW-DF2": -1.43, "RPBE": -0.86, "ωB97M-V": -1.76}, {"member": "GeCl₂(g) → GeCl₂*", "r²SCAN+rVV10": -1.29, "HSE06-D3(BJ)": -1.32, "rev-vdW-DF2": -0.79, "RPBE": 0.02, "ωB97M-V": -1.0}, {"member": "GeH₂(g) → GeH₂*", "r²SCAN+rVV10": -2.94, "CCSD(T) on a cluster": -2.83, "HSE06-D3(BJ)": -2.88, "rev-vdW-DF2": -2.41, "RPBE": -1.89, "ωB97M-V": -2.63}, {"member": "SiCl₂(g) → SiCl₂*", "r²SCAN+rVV10": -2.28, "HSE06-D3(BJ)": -2.27, "rev-vdW-DF2": -1.71, "RPBE": -0.88, "ωB97M-V on a cluster": -1.92}, {"member": "SiHCl(g) → SiHCl*", "r²SCAN+rVV10": -3.05, "HSE06-D3(BJ)": -3.0, "rev-vdW-DF2": -2.49, "RPBE": -1.91, "ωB97M-V": -2.68}, {"member": "SiH₂(g) → SiH₂*", "note": "Its own record lists a doubt.", "r²SCAN+rVV10": -3.56, "CCSD(T) on a cluster": -3.38, "HSE06-D3(BJ)": -3.51, "rev-vdW-DF2": -3.06, "RPBE": -2.6, "ωB97M-V": -3.21}], "agreement": {"margin": 0.03, "all methods but CCSD(T) on a cluster and RPBE and ωB97M-V on a cluster": {"on_each_member's_sign": {"agree": 7, "disagree": 0}, "on_each_pair's_order": {"agree": 20, "disagree": 0, "too_close_to_tell": 1}}, "all methods": {"on_each_member's_sign": {"agree": 6, "disagree": 0, "too_close_to_tell": 1}, "on_each_pair's_order": {"agree": 18, "disagree": 0, "too_close_to_tell": 3}}, "HSE06-D3(BJ) against r²SCAN+rVV10": {"on_each_member's_sign": {"agree": 7, "disagree": 0}, "on_each_pair's_order": {"agree": 20, "disagree": 0, "too_close_to_tell": 1}, "mean_difference": 0.00857, "mean_absolute_difference_as_percent_of_the_mean_size": 1.6, "mean_absolute_difference_in_changes_between_members_as_percent_of_their_mean_size": 5.6}, "rev-vdW-DF2 against r²SCAN+rVV10": {"on_each_member's_sign": {"agree": 7, "disagree": 0}, "on_each_pair's_order": {"agree": 20, "disagree": 0, "too_close_to_tell": 1}, "mean_difference": 0.481, "mean_absolute_difference_as_percent_of_the_mean_size": 19.6, "mean_absolute_difference_in_changes_between_members_as_percent_of_their_mean_size": 11.0}, "ωB97M-V against r²SCAN+rVV10": {"on_each_member's_sign": {"agree": 6, "disagree": 0}, "on_each_pair's_order": {"agree": 15, "disagree": 0}, "mean_difference": 0.233, "mean_absolute_difference_as_percent_of_the_mean_size": 9.4, "mean_absolute_difference_in_changes_between_members_as_percent_of_their_mean_size": 16.8}, "RPBE against r²SCAN+rVV10": {"on_each_member's_sign": {"agree": 6, "disagree": 0, "too_close_to_tell": 1}, "on_each_pair's_order": {"agree": 18, "disagree": 0, "too_close_to_tell": 3}, "mean_difference": 1.09, "mean_absolute_difference_as_percent_of_the_mean_size": 44.3, "mean_absolute_difference_in_changes_between_members_as_percent_of_their_mean_size": 26.2}, "CCSD(T) on a cluster against r²SCAN+rVV10": {"on_each_member's_sign": {"agree": 4, "disagree": 0}, "on_each_pair's_order": {"agree": 6, "disagree": 0}, "mean_difference": 0.0975, "mean_absolute_difference_as_percent_of_the_mean_size": 3.7, "mean_absolute_difference_in_changes_between_members_as_percent_of_their_mean_size": 8.5}}}]}